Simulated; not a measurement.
{"fragment": "RuO4", "formula": "RuO4", "covered_by": "CO*, 12 in the cell, or 8.9 a nm²", "face": "Ru(10-15)", "about": "Part of a network of reactions for the thermal atomic layer deposition of Ru on itself. The slab was cut from the crystal at rev-vdW-DF2's lattice (a = 2.711, c = 4.276 Å), and is 7.2 Å thick, with its lowest 50% of atoms held. It has narrow (0001) terraces, between steps of both close-packed sorts. In rev-vdW-DF2's tests of this slab with Cl, CO and an adatom, a finer k-mesh than the energies' moved an energy of adsorption by up to 0.01 eV (0.6%), a wider cell (where the site was the same) by 0.01 eV (0.6%), and more held layers by 0.13 eV (7.0%), where the percentages are of those energies' mean size.", "method": "Plane-wave PAW DFT in our DFT code. rev-vdW-DF2 made the structures and vibrations, from starts that learned potentials proposed, and r²SCAN+rVV10, optB88-vdW and RPBE are single points on those structures. optB88-vdW is close kin to rev-vdW-DF2, so their agreement shows little. RPBE has no dispersion, so it binds large fragments too weakly, to the slab and to each other. A star marks what is adsorbed. Energies are electronic, with no zero-point energy unless they say so. PET-MAD ran with D3 dispersion. The slab is Ru80, with its lowest 40 atoms held, in a cell of 1.35 nm² by 22.5 Å, with a dipole correction. Its k-mesh is 2×2 shifted for structures and 3×3 for energies, which are extrapolated from a Gaussian smearing of 0.2 eV. Each energy had a search for lower electronic states. rev-vdW-DF2's also tested for a magnet, and the other methods have spin only where it found one. In a bond or a structure the slab's atoms are marked (s) and the layer's (l), and z is from the slab's highest atom under the layer alone. Atoms count as bonded within 1.22 times the sum of their covalent radii plus 0.1 Å, and hollows of different stacking aren't told apart. Wavenumbers are with the slab held still, so by the reduced mass the stretch of a bond to one of its atoms is too low, by up to about half where that atom is much the lighter. The layer is held still too, so the stretch of a heavy atom's bond to one of its light atoms can be several times too low. The layer's copies are spectators, and whatever the equation names is added to them. Every structure has that same count, which stay whole on the slab but are arranged anew, and its energy is taken against the layer alone, as its own search arranged it, which needn't be the lowest way. What is added can squeeze the spectators into the rest of a small cell, which can cost more than on a wide face at this coverage. Only a metal atom that is added, bare or in a complex, may bond to spectators, and not if one of its ligands is their like. Any other bond to one counts as another species, and so as another step. Whether such a layer would form, or last at a process's temperature, isn't tested here.", "the_layer_alone_in_rev-vdW-DF2": {"copies_by_their_bonds": {"C to 2 Ru": 8, "C to 1 Ru": 4}}, "known_errors": ["Against 9 binding energies of H, O and small molecules on Ru, Rh and Ir, derived from measurements, the mean absolute error was 0.33 eV (29% of the mean size) in rev-vdW-DF2, 0.49 (43%) in r²SCAN+rVV10, 0.33 (29%) in optB88-vdW and 0.29 (25%) in RPBE. In rev-vdW-DF2, all of them were too strong. RPBE's error is mostly that of NH₃ and two alkanes, which it binds too weakly or not at all. In rev-vdW-DF2, 7 differences between them of over 0.2 eV (0.61 on average) were 25% off, and 100% had the right sign. So rev-vdW-DF2 missed our pass mark (0.2 eV and 25%, with differences under 50% off and 85% right in sign). Trends between faces are barely tested. No measured case had a halogen, a precursor or a large ligand, or was on Mo or a compound.", "In all 26 whole reactions that were checked against tabulated enthalpies (of metal halides, carbonyls and RuO₄), all four methods put the way from the gaseous precursor to the film too far uphill, by a mean 1.6 to 1.9 eV a molecule (47% to 57% of the mean size). Their spread doesn't show this error, and how it's shared among the steps is unknown.", "That check is of clean faces. Among spectators only two values were checked, water's binding among O on Ru and CO's barrier to burning among O on Rh (with 0.44 of a layer, against the measured 0.5), and the mean absolute error was 0.18 eV (20% of the mean size) in rev-vdW-DF2, 0.33 (37%) in r²SCAN+rVV10, 0.18 (21%) in optB88-vdW and 0.27 (30%) in RPBE. These are too few for a pass.", "A lower arrangement may exist. A fragment that is no step's reactant has seldom had such a start.", "Of 161 random states and tops on covered faces, a search twice as long from another seed found one lower by over 0.1 eV for 29 (18%), by 1.12 eV at most, and only a higher one for 25. It found one for 1 of the 2 that had none.", "In 14 random cases with no spin in the narrower cells, VASP's r²SCAN+rVV10 gave the saddles' heights over their two ends within 0.008 eV of this program's on average (1.0% of their mean size), and 0.04 eV at worst."], "search": "The learned potential PET-MAD relaxed 56 starts, and then 32 changes to the lowest. The starts brought the free molecule down onto the layer or into a hole in it, or took its poses from the clean face, so a lower form may lie behind a barrier. Another learned potential relaxed the lowest again. DFT relaxed 5 of the proposed structures.", "reaction": "RuO4(g) → RuO4*", "its_energy_eV": {"covered": {"rev-vdW-DF2": -4.08, "r²SCAN+rVV10": -5.11, "optB88-vdW": -3.86, "RPBE": -0.93, "range": "4.18 eV, 120% of their mean size (1.25 eV without RPBE)", "signs": "agree"}, "clean": {"rev-vdW-DF2": -6.56, "r²SCAN+rVV10": -7.36, "optB88-vdW": -6.55, "RPBE": -4.66}}, "rise_from_the_clean_face_eV": {"rev-vdW-DF2": 2.48, "r²SCAN+rVV10": 2.25, "optB88-vdW": 2.69, "RPBE": 3.73, "range": "1.48 eV, 53% of their mean size (0.44 eV without RPBE)", "signs": "agree"}, "entrance": "PET-MAD pressed the molecule through the layer onto the slab and lifted it off in several ways, and DFT relaxed only the highest point of the lowest one or two, with the height of its centre held and springs that keep its bonds from stretching far, which can raise it. A point whose layer then moved by over 0.8 Å is passed over, so the easiest way in may be lower. It lay 4.7 Å from the slab, and at -0.16 eV against the free molecule in rev-vdW-DF2. So no clear barrier over the gas was seen, but the potential may hide one further in. The layer moved by up to 0.6 Å in that relaxation, so a point further in may lie higher.", "in_rev-vdW-DF2": {"bonded": "Ru to 4 Ru; O to 1 Ru (×2); O to 3 Ru (×2)", "bonded_on_the_clean_face": "Ru to 5 Ru; O to 1 Ru (×2); O to 2 Ru (×2)", "bonds_to_the_slab_Å": {"Ru1–Ru(s)": [2.61, 2.62, 2.9, 2.91], "O2–Ru(s)": [1.87], "O3–Ru(s)": [2.05, 2.14, 2.14], "O4–Ru(s)": [1.86], "O5–Ru(s)": [2.06, 2.12, 2.13]}, "own_bonds_Å": {"Ru1–O2": 1.85, "Ru1–O3": 2.08, "Ru1–O4": 1.86, "Ru1–O5": 2.1}, "bader_charge_e": -2.06, "bader_charges_e": {"Ru1": 1.2, "O2": -0.72, "O3": -0.9, "O4": -0.72, "O5": -0.91}, "work_function_eV": {"the_layer_alone": 6.73, "with_it": 6.5}, "wavenumbers_cm-1": "112 131 187 189 236 266 303 360 418 444 470 501 506 640 655", "to_the_nearest_spectators_Å": ["O2–C(l) 2.85", "O3–C(l) 2.92", "O2–C(l) 2.95"], "structure_Å": "Ru1 0.00 0.00 0.98; O2 0.92 1.51 1.53; O3 -1.34 -1.45 0.33; O4 1.22 -1.30 1.53; O5 -1.62 1.16 0.31; Ru(s) -0.59 1.33 -1.54; Ru(s) -0.29 -1.42 -1.53; Ru(s) 1.71 1.63 -0.16; Ru(s) 2.01 -1.22 -0.16; Ru(s) -2.63 -0.28 -0.76; Ru(s) -2.34 -2.91 -0.86; Ru(s) -2.92 2.38 -0.84; C(l) 2.26 4.02 1.54; C(l) -3.64 -2.89 1.41; C(l) -0.43 3.95 0.57"}, "doubts": ["Some of these results are doubtful; see the notes after them."], "notes_on_the_results": {"doubts": ["On PET-MAD 26 of 112 starts of RuO4* on the clean face broke up, so it may split as it lands. Its state is only the lowest that stayed whole."]}, "run_times": ["a search for a fragment's layers with the learned potential PET-MAD (136 atoms): 5,752 s on 16 vCPUs (AMD EPYC).", "anneals by molecular dynamics, and relaxations with a learned potential, and not DFT (104 atoms): 30 s on one shared H100.", "relaxations with a learned potential, and not DFT, 2 runs (104 to 109 atoms): 2 to 5 s each on one shared H100.", "rev-vdW-DF2 relaxation of a slab in our DFT code, 10 runs (104 to 109 atoms): 330 to 638 s each on 16 vCPUs (AMD EPYC).", "rev-vdW-DF2 single point on a slab in our DFT code, with a search for lower electronic states, 8 runs (104 to 109 atoms): 48 to 730 s each on 16 vCPUs (AMD EPYC, Intel Xeon).", "a search for a fragment's poses with the learned potential PET-MAD (85 atoms): 963 s on 16 vCPUs (AMD EPYC).", "a search for a fragment's poses among spectators with the learned potential PET-MAD (109 atoms): 1,322 s on 16 vCPUs (AMD EPYC).", "r²SCAN+rVV10 single point on a slab in our DFT code, with a search for lower electronic states, 4 runs (104 to 109 atoms): 212 to 708 s each on 16 vCPUs (AMD EPYC, Intel Xeon).", "optB88-vdW single point on a slab in our DFT code, with a search for lower electronic states, 4 runs (104 to 109 atoms): 84 to 157 s each on 16 vCPUs (AMD EPYC, Intel Xeon).", "RPBE single point on a slab in our DFT code, with a search for lower electronic states, 4 runs (104 to 109 atoms): 60 to 108 s each on 16 vCPUs (AMD EPYC, Intel Xeon).", "rev-vdW-DF2 force constants of an adsorbate by finite differences in our DFT code (109 atoms): 1,714 s on 16 vCPUs (Intel Xeon).", "rev-vdW-DF2 relaxation with a molecule's height held in our DFT code, with the learned potential PET-MAD choosing the steps, 2 runs (109 atoms): 269 to 490 s each on 16 vCPUs (AMD EPYC, Intel Xeon)."]}